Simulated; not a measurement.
{"formula": "AgGa(SeO3)2", "space_group": "Pnma", "property": "electric field gradients and quadrupole couplings", "method": {"name": "r²SCAN", "program": "dft", "known_error": "In our tests on 74 crystals, 83 quadrupole couplings of various elements lay typically 10% from the measured ones, and within 25% four times in five, though small ones can be far off."}, "notes": ["The gradients are for atoms at rest. Vzz is the tensor's principal value of largest size. A coupling is the size of eQVzz/h, for the isotope's tabulated quadrupole moment Q (Stone, IAEA, INDC(NDS)-0833, 2021). A site's number counts its element's sites in the structure's order.", "The remaining notes are on the crystal's structure and ground state.", "r²SCAN puts Cu's and Ag's filled d levels too high, so such a compound's gap is typically 0.8 to 1.5 eV too narrow, and can close."], "values": {"sites": {"Ag": {"Vzz_1e21_V_per_m2": 3.95, "asymmetry": 0.14}, "Ga": {"Vzz_1e21_V_per_m2": -2.94, "asymmetry": 0.14, "Vzz_axis": "towards a neighbouring O", "isotope": "69Ga", "quadrupole_coupling_size_MHz": 12.2, "highest_NQR_line_MHz": 6.09}, "Se1": {"Vzz_1e21_V_per_m2": -33.0, "asymmetry": 0.01}, "Se2": {"Vzz_1e21_V_per_m2": -35.6, "asymmetry": 0.08}, "O1": {"Vzz_1e21_V_per_m2": 14.0, "asymmetry": 0.28, "isotope": "17O", "quadrupole_coupling_size_MHz": 8.66, "highest_NQR_line_MHz": 2.56}, "O2": {"Vzz_1e21_V_per_m2": 14.3, "asymmetry": 0.46, "isotope": "17O", "quadrupole_coupling_size_MHz": 8.83, "highest_NQR_line_MHz": 2.55}, "O3": {"Vzz_1e21_V_per_m2": 13.9, "asymmetry": 0.17, "isotope": "17O", "quadrupole_coupling_size_MHz": 8.61, "highest_NQR_line_MHz": 2.57}, "O4": {"Vzz_1e21_V_per_m2": 14.4, "asymmetry": 0.26, "isotope": "17O", "quadrupole_coupling_size_MHz": 8.93, "highest_NQR_line_MHz": 2.64}}}, "structure": {"cell": {"a": 12.617, "b": 5.34, "c": 7.813}, "sites": [["Ag", "4c", 0.1227, 0.25, 0.0169], ["Ga", "4c", 0.3972, 0.25, 0.1991], ["Se", "4c", 0.2051, 0.25, 0.4846], ["Se", "4c", 0.436, 0.25, 0.7882], ["O", "4c", 0.3361, 0.25, 0.43], ["O", "4c", 0.481, 0.25, 0.9923], ["O", "8d", 0.0059, 0.0078, 0.8001], ["O", "8d", 0.2106, -0.0001, 0.6215]], "relaxed_in": "r²SCAN", "starting_structure": "a guess, made by putting other elements into another crystal's structure, and relaxing or resizing it with learned potentials"}, "ground_state": {"method": "r²SCAN", "program": "dft", "energy_above_hull_meV_per_atom": 0, "magnetic_order": "none"}, "notes_on_the_results": {"notes": ["Among the atoms of Ga, Vzz lies along 2 different directions.", "By Löwdin's projections, Ga's p orbital along the axis of Vzz holds 0.45 electrons, and the two across it 0.45 each on average. These counts move charge from anions to cations, so they compare only between sites with like neighbours, and to about 0.03 electron. In our tests an imbalance of under 0.2 electron followed the gradient poorly."]}, "run_times": {"this_property": ["r²SCAN single point with electric field gradients (40 atoms, 105 k-points): 18 s on 16 vCPUs (AMD EPYC).", "r²SCAN single point (40 atoms, 105 k-points): 23 s on 16 vCPUs (AMD EPYC).", "Together these used 11 vCPU-minutes."]}}